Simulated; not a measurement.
{"series": "recombinative desorption, as the cover of the other sites changes (reaction: Br* + H* → HBr(g); crystal: Si; face: (001)-2×1 with rebonded SB steps; at the two atoms of the upper terrace's last dimer (Ge–Br and Ge–H))", "what_changes": "the cover of the other sites", "about": "These values are gathered from the members' own records, and the series may have further members that aren't given here. A pair of members is compared in the methods that have both. The methods disagree on it if two put it in opposite orders, each by more than any stated margin, and it's otherwise too close to tell if one is within that margin. Signs are counted likewise. A percentage is null where the mean size is within the margin. Agreement between methods doesn't show that they're right.", "quantities": [{"quantity": "the largest rise on the whole way from the reactants to the products, any desorption included, in eV", "methods_and_checks": [{"for": ["H"], "about": "Plane-wave PAW DFT on slabs in the DFT code, with no zero-point terms. A learned potential proposed the structures, r²SCAN+rVV10 converged them, and any other method is a single point on those. This sort of step missed our check against measurements. Against 6 measured barriers to the desorption of H₂ from Si, Ge and diamond, and of HCl and HBr from Ge, with zero-point terms added and the lowest of our mechanisms for each, r²SCAN+rVV10 was off by 0.33 eV on average (15% of their mean size), and too high in 4. On the same structures the error was 0.34 eV (15%) in HSE06-D3(BJ), 0.43 eV (19%) in rev-vdW-DF2, 0.49 eV (21%) in RPBE. Of 8 differences over 0.3 eV between those cases, r²SCAN+rVV10 had the right sign in 8, and was off by 0.63 eV (39%) on average. Most of the references rest on desorption peaks with an assumed prefactor, and are uncertain by about 15%. The largest misses, on diamond, are each for one mechanism. RPBE has no dispersion term, so can put a state that dispersion binds, as it does a large adsorbed molecule, far too high. The methods' agreement is therefore also counted without it. A value “on a cluster” is a hybrid's on the slab, corrected to the named method on a cluster that is cut from it, and so isn't independent of that hybrid's."}, {"for": ["none"], "about": "Plane-wave PAW DFT on slabs in the DFT code, with no zero-point terms. A learned potential proposed the structures, r²SCAN+rVV10 converged them, and any other method is a single point on those. This sort of step missed our check against measurements. Against 6 measured barriers to the desorption of H₂ from Si, Ge and diamond, and of HCl and HBr from Ge, with zero-point terms added and the lowest of our mechanisms for each, r²SCAN+rVV10 was off by 0.33 eV on average (15% of their mean size), and too high in 4. On the same structures the error was 0.34 eV (15%) in HSE06-D3(BJ), 0.43 eV (19%) in rev-vdW-DF2, 0.49 eV (21%) in RPBE. Of 8 differences over 0.3 eV between those cases, r²SCAN+rVV10 had the right sign in 8, and was off by 0.63 eV (39%) on average. Most of the references rest on desorption peaks with an assumed prefactor, and are uncertain by about 15%. The largest misses, on diamond, are each for one mechanism. RPBE has no dispersion term, so can put a state that dispersion binds, as it does a large adsorbed molecule, far too high. The methods' agreement is therefore also counted without it."}], "members": [{"member": "H", "note": "Its own record lists a doubt.", "r²SCAN+rVV10": 2.35, "CCSD(T) on a cluster": 2.29, "HSE06-D3(BJ)": 2.36, "rev-vdW-DF2": 2.02, "RPBE": 1.73, "ωB97M-V on a cluster": 2.43}, {"member": "none", "note": "No saddle was found. Its own record lists a doubt.", "r²SCAN+rVV10": 2.12, "HSE06-D3(BJ)": 2.1, "rev-vdW-DF2": 1.78, "RPBE": 1.48}], "agreement": {"margin": 0.03, "all methods but CCSD(T) on a cluster and RPBE and ωB97M-V on a cluster": {"on_each_member's_sign": {"agree": 2, "disagree": 0}, "on_each_pair's_order": {"agree": 1, "disagree": 0}}, "all methods": {"on_each_member's_sign": {"agree": 2, "disagree": 0}, "on_each_pair's_order": {"agree": 1, "disagree": 0}}, "HSE06-D3(BJ) against r²SCAN+rVV10": {"on_each_member's_sign": {"agree": 2, "disagree": 0}, "on_each_pair's_order": {"agree": 1, "disagree": 0}, "mean_difference": -0.005, "mean_absolute_difference_as_percent_of_the_mean_size": 0.7, "mean_absolute_difference_in_changes_between_members_as_percent_of_their_mean_size": 13.0}, "rev-vdW-DF2 against r²SCAN+rVV10": {"on_each_member's_sign": {"agree": 2, "disagree": 0}, "on_each_pair's_order": {"agree": 1, "disagree": 0}, "mean_difference": -0.335, "mean_absolute_difference_as_percent_of_the_mean_size": 15.0, "mean_absolute_difference_in_changes_between_members_as_percent_of_their_mean_size": 4.3}, "RPBE against r²SCAN+rVV10": {"on_each_member's_sign": {"agree": 2, "disagree": 0}, "on_each_pair's_order": {"agree": 1, "disagree": 0}, "mean_difference": -0.63, "mean_absolute_difference_as_percent_of_the_mean_size": 28.2, "mean_absolute_difference_in_changes_between_members_as_percent_of_their_mean_size": 8.7}}}, {"quantity": "the reaction energy, in eV", "methods_and_checks": [{"for": ["H"], "about": "Plane-wave PAW DFT on slabs in the DFT code, with no zero-point terms. A learned potential proposed the structures, r²SCAN+rVV10 converged them, and any other method is a single point on those. This sort of step missed our check against measurements. Against 6 measured barriers to the desorption of H₂ from Si, Ge and diamond, and of HCl and HBr from Ge, with zero-point terms added and the lowest of our mechanisms for each, r²SCAN+rVV10 was off by 0.33 eV on average (15% of their mean size), and too high in 4. On the same structures the error was 0.34 eV (15%) in HSE06-D3(BJ), 0.43 eV (19%) in rev-vdW-DF2, 0.49 eV (21%) in RPBE. Of 8 differences over 0.3 eV between those cases, r²SCAN+rVV10 had the right sign in 8, and was off by 0.63 eV (39%) on average. Most of the references rest on desorption peaks with an assumed prefactor, and are uncertain by about 15%. The largest misses, on diamond, are each for one mechanism. RPBE has no dispersion term, so can put a state that dispersion binds, as it does a large adsorbed molecule, far too high. The methods' agreement is therefore also counted without it. A value “on a cluster” is a hybrid's on the slab, corrected to the named method on a cluster that is cut from it, and so isn't independent of that hybrid's."}, {"for": ["none"], "about": "Plane-wave PAW DFT on slabs in the DFT code, with no zero-point terms. A learned potential proposed the structures, r²SCAN+rVV10 converged them, and any other method is a single point on those. This sort of step missed our check against measurements. Against 6 measured barriers to the desorption of H₂ from Si, Ge and diamond, and of HCl and HBr from Ge, with zero-point terms added and the lowest of our mechanisms for each, r²SCAN+rVV10 was off by 0.33 eV on average (15% of their mean size), and too high in 4. On the same structures the error was 0.34 eV (15%) in HSE06-D3(BJ), 0.43 eV (19%) in rev-vdW-DF2, 0.49 eV (21%) in RPBE. Of 8 differences over 0.3 eV between those cases, r²SCAN+rVV10 had the right sign in 8, and was off by 0.63 eV (39%) on average. Most of the references rest on desorption peaks with an assumed prefactor, and are uncertain by about 15%. The largest misses, on diamond, are each for one mechanism. RPBE has no dispersion term, so can put a state that dispersion binds, as it does a large adsorbed molecule, far too high. The methods' agreement is therefore also counted without it."}], "members": [{"member": "H", "note": "Its own record lists a doubt.", "r²SCAN+rVV10": 2.35, "CCSD(T) on a cluster": 2.29, "HSE06-D3(BJ)": 2.36, "rev-vdW-DF2": 2.02, "RPBE": 1.73, "ωB97M-V on a cluster": 2.43}, {"member": "none", "note": "Its own record lists a doubt.", "r²SCAN+rVV10": 2.12, "HSE06-D3(BJ)": 2.1, "rev-vdW-DF2": 1.78, "RPBE": 1.48}], "agreement": {"margin": 0.03, "all methods but CCSD(T) on a cluster and RPBE and ωB97M-V on a cluster": {"on_each_member's_sign": {"agree": 2, "disagree": 0}, "on_each_pair's_order": {"agree": 1, "disagree": 0}}, "all methods": {"on_each_member's_sign": {"agree": 2, "disagree": 0}, "on_each_pair's_order": {"agree": 1, "disagree": 0}}, "HSE06-D3(BJ) against r²SCAN+rVV10": {"on_each_member's_sign": {"agree": 2, "disagree": 0}, "on_each_pair's_order": {"agree": 1, "disagree": 0}, "mean_difference": -0.005, "mean_absolute_difference_as_percent_of_the_mean_size": 0.7, "mean_absolute_difference_in_changes_between_members_as_percent_of_their_mean_size": 13.0}, "rev-vdW-DF2 against r²SCAN+rVV10": {"on_each_member's_sign": {"agree": 2, "disagree": 0}, "on_each_pair's_order": {"agree": 1, "disagree": 0}, "mean_difference": -0.335, "mean_absolute_difference_as_percent_of_the_mean_size": 15.0, "mean_absolute_difference_in_changes_between_members_as_percent_of_their_mean_size": 4.3}, "RPBE against r²SCAN+rVV10": {"on_each_member's_sign": {"agree": 2, "disagree": 0}, "on_each_pair's_order": {"agree": 1, "disagree": 0}, "mean_difference": -0.63, "mean_absolute_difference_as_percent_of_the_mean_size": 28.2, "mean_absolute_difference_in_changes_between_members_as_percent_of_their_mean_size": 8.7}}}]}